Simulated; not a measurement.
{"formula": "CoSO4", "space_group": "I-4", "property": "electric field gradients and quadrupole couplings", "method": {"name": "r²SCAN+U (U = 2.3 eV on Co)", "program": "dft", "known_error": "In our tests on 74 crystals, none a known magnet or with a U, 83 quadrupole couplings lay typically 10% from the measured ones, but small ones can be far off, and in four salts with nearly degenerate d orbitals Fe's Mössbauer splittings were mostly 1.6 to 3 times too large."}, "notes": ["The gradients are for atoms at rest. Vzz is the tensor's principal value of largest size. A coupling is the size of eQVzz/h, for the isotope's tabulated quadrupole moment Q (Stone, IAEA, INDC(NDS)-0833, 2021).", "The gradients are those of the magnetic state, whose order, uneven filling of the orbitals or slight distortion can give a site a gradient or an asymmetry that the structure's symmetry forbids. Where it makes a site's atoms differ, the largest is given. An NQR line leaves out the hyperfine field of that order, which would split it.", "The remaining notes are on the crystal's structure and ground state.", "In our tests on oxides, the gap in r²SCAN with a U missed measured ones by 0.5 eV on average, and was about as often too wide as too narrow.", "r²SCAN+U can choose the wrong magnetic order, or give one to a crystal that really has none."], "caution": "The crystal's structure or ground state is in some doubt; see the notes after the results.", "structure": {"cell": {"a": 5.022, "c": 7.3}, "sites": [["Co", "2a", 0, 0, 0], ["S", "2c", 0, 0.5, 0.25], ["O", "8g", 0.1958, 0.3549, 0.364]], "relaxed_in": "r²SCAN+U (U = 2.3 eV on Co)", "starting_structure": "a calculated one from the Open Quantum Materials Database"}, "values": {"sites": {"Co": {"Vzz_1e21_V_per_m2": 2.56, "asymmetry": 0.0, "Vzz_axis": "along c", "isotope": "59Co", "quadrupole_coupling_size_MHz": 26.0, "highest_NQR_line_MHz": 5.57}, "S": {"Vzz_1e21_V_per_m2": -0.36, "asymmetry": 0.0, "isotope": "33S", "quadrupole_coupling_size_MHz": 0.603, "highest_NQR_line_MHz": 0.301}, "O": {"Vzz_1e21_V_per_m2": 14.0, "asymmetry": 0.2, "isotope": "17O", "quadrupole_coupling_size_MHz": 8.66, "highest_NQR_line_MHz": 2.58}}}, "ground_state": {"method": "r²SCAN+U", "program": "dft", "energy_above_hull_meV_per_atom": 49, "magnetic_order": "antiferromagnetic"}, "notes_on_the_results": {"notes": ["By Löwdin's projections, Co's d orbitals hold 7.21 electrons, and dxy + dx²−y² − (dxz + dyz)/2 − dz² is +0.01, with z along the axis of Vzz. These counts move charge from anions to cations, so they compare only between sites with like neighbours, and to about 0.03 electron. A positive imbalance makes Vzz more positive, but uneven p orbitals, which aren't counted, often outweigh it.", "The remaining notes are on the crystal's structure and ground state.", "The crystal lies 49 meV per atom above another structure of this formula, one from the Materials Project in space group Cmcm.", "The electrons with a U may settle in several states, and this is the lowest that a search found in this cell."]}, "run_times": {"this_property": ["r²SCAN+U single point with electric field gradients (12 atoms, 216 k-points, spin-polarised): 70 s on 4 vCPUs (Intel Xeon).", "r²SCAN+U single point (12 atoms, 216 k-points, spin-polarised): 80 s on 4 vCPUs (Intel Xeon).", "Together these used 10 vCPU-minutes."]}}